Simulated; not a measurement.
{"formula": "Sr5Sb4", "space_group": "Cmce", "property": "refractive index and optical absorption", "method": {"name": "r²SCAN+rVV10 by independent particles, moved to HSE06's gap, without excitons, local fields, phonons or spin–orbit coupling", "program": "dft", "known_error": "In our tests on 54 crystals with direct gaps over 1.2 eV, it missed the refractive index measured below the gap by 3% on average, while Abbe numbers were about a quarter too high, and absorption near the edge was often only half the measured."}, "notes": ["Local fields, which are strong in a molecule or a molecular ion, would lower the index most along its bonds, and can halve the birefringence. If p, d or f levels of Sb form a band edge, spin–orbit coupling mixes them, which can brighten a weak or forbidden transition, though not one that parity forbids.", "Coordinates of k are in the reciprocal axes of the conventional cell."], "caution": "Some of these results are doubtful; see the notes after them.", "values": {"refractive_index_at_long_wavelengths": 3.06, "electronic_permittivity": 9.34, "refractive_index_at_589_nm": 3.61, "refractive_index_at_589_nm_by_polarisation": {"along a": 3.6, "along b": 3.55, "along c": 3.68}, "birefringence_at_long_wavelengths": 0.102, "birefringence_at_589_nm": 0.135, "abbe_number": null, "onset_of_direct_absorption_at_1_per_μm_eV": 1.0, "onset_above_band_gap_eV": 0.43, "onset_of_direct_absorption_at_10_per_μm_eV": 2.31, "direct_absorption_at_589_nm_per_μm": 5.4, "efficiency_of_an_ideal_solar_cell_0.5_μm_thick_by_direct_absorption_percent": 12.8}, "structure": {"cell": {"a": 17.02, "b": 8.624, "c": 8.646}, "sites": [["Sr", "4a", 0, 0, 0], ["Sr", "16g", 0.1462, 0.1689, 0.3351], ["Sb", "8d", 0.1981, 0, 0], ["Sb", "8f", 0, 0.1181, 0.6183]], "relaxed_in": "r²SCAN+rVV10", "starting_structure": "a guess, made by putting other elements into another crystal's structure, and relaxing or resizing it with learned potentials"}, "ground_state": {"method": "r²SCAN+rVV10", "program": "dft", "energy_above_hull_meV_per_atom": 0, "magnetic_order": "none"}, "notes_on_the_results": {"notes": ["Every transition is moved up by 0.29 eV, which makes the least direct gap 0.98 eV, as in HSE06. The band gap in HSE06 is 0.57 eV, and without phonons nothing is absorbed between the two.", "The transition across r²SCAN+rVV10's least direct gap, at a point near k = (0, 0.27, 0.2), is weak: its Kane energy 2|p|²/m is 0.01 eV, as a mean over polarisations (0.00 along a, 0.02 along b and 0.02 along c). The first transition at that point whose mean Kane energy is 1 eV or more lies 1.41 eV higher.", "The polarisations' onsets lie close together: their spread, from where one reaches 1 per μm to where all do, is 0.02 eV.", "Up to 8 eV, the mean ε₂, smoothed, has peaks of 2.0 at 1.2 eV and 15 at 3.2 eV.", "Light of 589 nm lies above the direct gap, so the index there is the real part of a complex one, which we haven't tested and which can change fast with the wavelength. The mean index rises by 0.6490 from 656 to 486 nm, for an Abbe number of 4.0, which doesn't count, since the crystal absorbs at or near those wavelengths.", "Sunlight (AM1.5G) offers 64.0 mA/cm² above the band gap of 0.57 eV, of which a film 500 nm thick on a mirror, with no reflection at its front, absorbs 47.6 by direct transitions. With only the radiative loss of a perfect absorber with that gap, a film's efficiency would be 12.8%. With so indirect a gap a real film also absorbs with a phonon's help, as silicon does, and could be far more efficient.", "Spin–orbit coupling, which is left out, narrows the least direct gap by 0.10 eV, and may move the onsets by as much.", "The onsets share the error of HSE06's gap. In our tests on 27 semiconductors to which it gave under 1 eV, HSE06 missed the measured gap by 0.2 eV on average.", "The remaining notes are on the crystal's structure and ground state.", "In r²SCAN+rVV10, a gap as narrow as this crystal's is often half the real one, or less."]}, "run_times": {"this_property": ["HSE06 single point with band energies, 4 runs (18 atoms, 36 k-points): from 41 s (bands at 7 k-points) to 85 s (bands at 17 k-points) on 32 vCPUs (AMD EPYC), summing to 4.4 min.", "r²SCAN+rVV10 single point with independent-particle optics, 2 runs (18 atoms, 48 k-points): 31 s (1 k-point for the optics, 81 empty bands) and 12 min (158 empty bands) on 16 vCPUs (AMD EPYC).", "Together these used 5.7 vCPU-hours."]}}